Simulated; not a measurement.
{"formula": "Sc6HfZr3", "space_group": "P2_1/m", "property": "magnetic ground state among collinear orders", "method": {"name": "r²SCAN", "program": "dft", "known_error": "On metals with no moment on V to Ni or in an f shell in our tests, it told rightly whether a magnet has a net moment or is an antiferromagnet in 4 of 7, gave moments to 7 of 18 that have no magnetic order, and made weak magnets' moments several times too large. Its competing phases and elements may have used any of our builds. Put on one zero, their energies agreed within 0.13 meV per atom in nine of ten, but about one magnetic run in fifty ended in another state."}, "notes": ["The moments are spins alone, and a site's is that within a sphere whose radius is about 0.4 of its atom's shortest bond.", "A label such as Sc1 counts that element's sites, in the structure's order.", "The values with spin–orbit coupling rest on a further run, with no atom moved and the spins started along c. All the others leave it out.", "r²SCAN can give a metal moments that are too large, or that the real one lacks, and can choose the wrong order."], "caution": "Some of these results are doubtful; see the notes after them.", "structure": {"cell": {"a": 10.168, "b": 3.199, "c": 15.523, "beta": 109.17}, "sites": [["Sc", "2e", 0.0421, 0.25, 0.1083], ["Sc", "2e", 0.1498, 0.25, 0.7987], ["Sc", "2e", 0.247, 0.25, 0.5036], ["Sc", "2e", 0.4544, 0.25, 0.392], ["Sc", "2e", 0.5623, 0.25, 0.1015], ["Sc", "2e", 0.6572, 0.25, 0.8114], ["Hf", "2e", 0.8445, 0.25, 0.6832], ["Zr", "2e", 0.2449, 0.25, 0.9985], ["Zr", "2e", 0.3492, 0.25, 0.6995], ["Zr", "2e", 0.9399, 0.25, 0.3904]], "relaxed_in": "r²SCAN", "starting_structure": "a calculated one from the Alexandria database"}, "values": {"magnetic_order": "ferromagnetic", "kind_of_order_is_decided_in_this_method": false, "net_moment_μB_per_formula_unit": 1.87, "magnetisation_T": 0.091, "site_moments_μB": {"Sc1": 0.09, "Sc2": -0.03, "Sc5": 0.12, "Sc6": 0.17, "Hf": 0.13, "Zr1": 0.42, "Zr2": 0.2}, "spin_polarisation_at_fermi_level_percent": -25, "with_spin_orbit": {"sizes_of_spin_moments_μB": {"Sc": {"from": 0.0, "to": 0.17}, "Zr": {"from": 0.02, "to": 0.41}}, "net_spin_moment_μB_per_formula_unit": 1.89}, "without_it_on_the_same_k_points": {"sizes_of_spin_moments_μB": {"Sc": {"from": 0.0, "to": 0.17}, "Zr": {"from": 0.02, "to": 0.41}}, "net_spin_moment_μB_per_formula_unit": 1.94}, "list_of_orders": [{"order": "parallel spins", "energy_meV_per_magnetic_atom": 0}, {"order": "spins opposed in none of the Zr1–Zr1 pairs at 5.25 Å, none of the Zr1–Zr2 pairs at 5.37 Å and all of the Zr2–Zr2 pairs at 7.90 Å", "energy_meV_per_magnetic_atom": 3.2}, {"order": "spins opposed in all of the Zr1–Zr1 pairs at 5.25 Å, none of the Zr1–Zr2 pairs at 5.37 Å and all of the Zr2–Zr2 pairs at 7.90 Å", "energy_meV_per_magnetic_atom": 7.8}]}, "ground_state": {"method": "r²SCAN", "program": "dft", "energy_above_hull_meV_per_atom": 60}, "notes_on_the_results": {"notes": ["By their coarse meshes of k-points, the list's energies can be several meV off.", "The polarisation is averaged over about 0.1 eV, and is negative since it favours the minority spin.", "The magnetic order is undecided, since the lowest states are too close to rank with confidence. One of them has opposed spins and no net moment, and the values are for another.", "This is the lowest state found from 39 collinear starts. The list's distances and energies, per magnetic atom, are from rougher runs with fewer k-points, on the structure relaxed from parallel spins. With the full k-points, and relaxed only where that promised a gain, the best other state lies 2.6 meV per magnetic atom higher. Most of the moment lies outside the spheres of the atoms that count as magnetic, so these energies aren't couplings between those atoms' spins. The list leaves out further states, from +8.1 up. The atoms that count as magnetic here are 1/3 of the Zr."]}}